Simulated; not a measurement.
{"formula": "NiAuF", "space_group": "Pmn2_1", "property": "Mössbauer parameters", "of": {"nucleus": "197Au"}, "method": {"name": "r²SCAN", "program": "dft", "known_error": "Those of linear gold(I) were 11 to 38% too small, and those of square-planar gold(III) up to 1.9 mm/s off, most of all where the measured one is near zero. These runs use the DFT code's usual PAW data, as the ground state did."}, "notes": ["The hyperfine field rests on the calculated magnetic order, leaves out its orbital and dipolar parts, which can be as large, and isn't given as a value. It has hardly been tested at this nucleus, and may be several times off.", "Spin–orbit coupling is left out, which can move the gradients at and beside Au. In our tests it moved some heavy elements' by next to nothing, and Bi's in Bi₂Se₃ by over half.", "The gradients are those of the magnetic state, whose order, uneven filling of the orbitals or slight distortion can give a site a gradient or an asymmetry that the structure's symmetry forbids.", "The remaining notes are on the crystal's structure and ground state.", "Without a U, r²SCAN can turn an insulating oxide or halide with moments into a metal.", "r²SCAN can give a metal moments that are too large, or that the real one lacks, and can choose the wrong order."], "values": {"sites": {"Au": {"isomer_shift_mm_per_s": null, "quadrupole_splitting_mm_per_s": 2.52, "Vzz_1e21_V_per_m2": 23.5, "asymmetry": 0.23, "Vzz_axis": "at 73° to its shortest bond (to Ni)", "contact_hyperfine_field_T": null}}}, "structure": {"cell": {"a": 2.846, "b": 6.611, "c": 4.603}, "sites": [["Ni", "2a", 0, 0.1862, 0], ["Au", "2a", 0, 0.5701, 0.1838], ["F", "2a", 0, 0.9452, 0.7409]], "relaxed_in": "r²SCAN", "starting_structure": "a calculated one from the Alexandria database"}, "ground_state": {"method": "r²SCAN", "program": "dft", "energy_above_hull_meV_per_atom": 266, "magnetic_order": "antiferromagnetic"}, "notes_on_the_results": {"notes": ["The parameters are for atoms at rest. Velocities are for the γ ray of 77.3 keV. The splitting has the sign of eQVzz, for the ground level's tabulated quadrupole moment Q of +547 mb (Stone, IAEA, INDC(NDS)-0833, 2021).", "At Au the isomer shift comes out as +2.13 mm/s.", "At Au the calculation gives a contact hyperfine field of size 54.3 T.", "By Löwdin's projections in the DFT code, Au's d orbitals hold 9.74 electrons, and dxy + dx²−y² − (dxz + dyz)/2 − dz² is −0.05, with z along the axis of Vzz. These counts move charge from anions to cations, so they compare only between sites with like neighbours, and to about 0.03 electron. A positive imbalance makes Vzz more positive, but uneven p orbitals, which aren't counted, often outweigh it.", "The isomer shift is against a source in Pt, from the density at the nucleus by a straight line that is fitted to the measured shifts of 12 sites. It misses those by nearly a fifth of their range, so the shift isn't given as a value."]}, "run_times": {"this_property": ["r²SCAN single point with electric field gradients (6 atoms, 4,446 k-points, spin-polarised): 94 s on 16 vCPUs (Intel Xeon).", "r²SCAN single point with electric field gradients on a coarser k-mesh as a check (6 atoms, 2,100 k-points, spin-polarised): 9.1 min on 4 vCPUs (Intel Xeon).", "r²SCAN single point (6 atoms, 1,040 k-points, spin-polarised): 80 s on 16 vCPUs (AMD EPYC).", "Together these used 83 vCPU-minutes."]}}